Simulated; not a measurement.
{"material": "amorphous SiO₂/largely crystalline HfO₂ with an oxide layer of 75% B and 25% Ce", "family": "dipole layers between amorphous silica and largely crystalline hafnia", "design": {"dopant": "B", "codopant": "Ce", "share": 25}, "added_cations_1e14_per_cm2": {"B": 5.44, "Ce": 1.81}, "method": "Learned potentials made this structure. NEP89 quenched the two films, and PET-MAD relaxed them, and then, with every mass set to 25 u, melted the middle of the stack at 5000 K, held it at 3200 K for 4.5 ps, cooled it to 1400 K in 9 ps and then to 100 K, and relaxed it. r²SCAN at 500 eV (PAW, Γ point, dipole correction) then relaxed it for up to 12 steps, towards 0.12 eV/Å. Atoms tagged 0 stayed where the potentials put them, and those tagged 2 moved as one body. The undoped stacks' and crystalline oxides' values were calculated beforehand in the DFT code, with the same PAW files. A threshold shift is the vacuum step of a blank, which is the same stack with a layer of HfO₂, less this stack's.", "check_against_measurements": "This method missed its check: for six elements, differences between mean shifts were 0.32 V off, where 0.25 was allowed and predicting no change gives 0.44. That supports a large change's direction, and not its size. The other quantities are unchecked. No measured shift was compared for B. No measured shift was compared for Ce.", "limits": "There is no silicon channel, gate metal or fixed charge, and the layer was put at the interface by hand. The potentials have no explicit long-range electrostatics. PET-MAD's energies favour large dipoles more than r²SCAN's do, so it probably exaggerates differences between layers. The slab's free faces can set its gap. The melt's height is fixed by an assumed volume for each oxide, which the added thickness mostly repeats.", "note": "This is one small glass. Its step scatters from glass to glass by 0.6 to 1.2 V, depending on the layer, so only the mean of many is a prediction. A state's shares are as the DFT code divides it among the atoms, and another division would give other shares.", "zero_of_the_shifts": "The blank only adds HfO₂ to HfO₂, which should shift nothing, yet its vacuum step lies 0.26 ± 0.05 V from that of the stack with no layer, for an unknown cause. So the zero of these shifts is unsure by about that much, and those from the blank were mostly more negative than the measured ones.", "threshold_shift_of_all_cells_V": {"mean": -0.508, "standard_error": 0.073, "cells": 122, "mean_from_the_stack_with_no_layer": -0.241}, "r2SCAN": {"vacuum_step_hafnia_less_silica_eV": -1.172, "slab_gap_eV": 1.689, "highest_filled_state_shares": {"Si": 0.01, "O": 0.93, "Hf": 0.03, "B": 0.01, "Ce": 0.03}, "lowest_empty_state_shares": {"Si": 0.0, "O": 0.04, "Hf": 0.0, "B": 0.0, "Ce": 0.96}, "threshold_shift_V": -0.075, "largest_force_left_eV_per_angstrom": 0.078, "dopants": {"B": {"effective_coordination_number": 2.99, "oxygen_bond_angstrom": 1.364, "share_of_its_oxygens_on_Si": 0.38, "share_of_its_oxygens_on_Hf": 0.44}, "Ce": {"effective_coordination_number": 3.89, "oxygen_bond_angstrom": 2.173, "share_of_its_oxygens_on_Si": 0.2, "share_of_its_oxygens_on_Hf": 0.8}}, "Si_O_Si_bridges": 42, "oxygens_on_one_Si": 12, "O_O_bonds": 0}, "structure_from_the_learned_potentials": {"cell_angstrom": [10.5, 10.5, 29.0], "elements": "Si O O O O O O Si O Si O O Si O Si Si O O O O O O O Si O Si Si Si O Si O O Si O Si O O O Si Si O O O O O O Si Si O O O O O O Si Si O O O O O Si Si O O O O Si O Si O Si Hf O O Hf O O Hf Hf Hf O O Hf O O Hf O O O O O O Hf Hf O O Hf O O O O O O O O Hf O O Hf O O Hf Hf O O Hf O O O O O O Hf O Hf O O O Hf O O O Hf Hf Hf Hf O O O O O Hf Hf O O O B Ce O O O O O O Ce B O B B O B O O B", "tags": "111010101010111010011001010101100011111010010110000111001101001101000001211112221112221121212212111211121112221221221211222121111212212121212222111111111111111111111", "positions_angstrom": [[7.737, 3.419, 11.78], [3.464, 7.994, 12.991], [8.182, 2.729, 14.956], [4.388, 4.452, 6.276], [3.082, 5.531, 11.942], [7.135, 4.186, 6.209], [0.7, 9.812, 12.624], [8.097, 5.47, 6.584], [7.368, 2.058, 12.488], [2.338, 1.19, 6.02], [6.501, 1.0, 10.012], [5.652, 2.505, 7.653], [5.003, 7.748, 9.848], [7.826, 5.997, 10.404], [8.075, 4.283, 14.62], [0.326, 8.301, 8.645], [9.35, 8.204, 11.887], [5.387, 7.601, 8.254], [7.51, 8.94, 7.187], [5.815, 8.985, 10.513], [2.374, 0.473, 14.431], [2.685, 3.723, 7.988], [7.8, 0.941, 7.778], [10.43, 3.691, 10.444], [9.202, 10.196, 5.632], [6.097, 10.446, 11.225], [0.176, 9.542, 5.963], [1.417, 0.65, 13.157], [9.549, 5.746, 5.884], [3.643, 1.726, 11.372], [10.369, 5.229, 9.916], [5.148, 8.707, 5.992], [6.307, 1.23, 8.425], [0.181, 9.492, 7.577], [2.878, 7.125, 11.763], [4.002, 3.122, 12.101], [9.361, 7.701, 9.224], [6.437, 3.915, 10.928], [6.414, 5.225, 10.008], [5.132, 10.328, 6.248], [7.387, 3.83, 19.926], [1.743, 5.409, 6.048], [5.978, 4.854, 8.49], [0.319, 1.872, 13.362], [0.517, 6.892, 7.855], [3.455, 1.927, 9.758], [3.248, 4.277, 12.946], [0.481, 6.482, 6.281], [0.49, 7.967, 5.495], [2.345, 2.781, 5.563], [3.814, 0.568, 5.703], [5.418, 6.354, 10.57], [3.432, 7.752, 10.326], [0.533, 3.805, 11.924], [2.765, 4.144, 6.418], [6.256, 7.944, 6.923], [8.905, 3.184, 10.649], [8.11, 4.535, 12.97], [8.501, 5.274, 8.16], [4.713, 0.59, 11.76], [6.557, 0.323, 5.585], [7.849, 10.387, 6.516], [9.107, 6.116, 9.411], [0.847, 8.985, 10.02], [1.267, 0.123, 5.391], [0.871, 2.722, 9.531], [5.297, 0.058, 7.874], [2.272, 2.344, 8.734], [1.971, 1.234, 7.604], [5.749, 4.013, 7.099], [7.004, 6.656, 6.304], [0.381, 8.619, 11.585], [10.007, 2.145, 23.174], [6.568, 1.917, 17.703], [6.29, 0.777, 15.546], [10.46, 5.125, 19.409], [5.673, 7.672, 13.724], [3.609, 3.893, 23.601], [2.166, 7.392, 22.079], [4.757, 5.642, 23.167], [8.929, 6.655, 16.615], [7.601, 7.407, 20.019], [5.075, 7.114, 19.424], [10.005, 5.644, 23.183], [6.007, 5.643, 21.582], [6.049, 0.392, 23.548], [0.724, 1.457, 19.109], [9.949, 3.098, 19.434], [8.857, 7.395, 23.609], [5.006, 0.271, 19.614], [8.86, 0.401, 23.609], [8.451, 8.793, 17.692], [8.858, 3.892, 23.604], [4.756, 9.139, 23.173], [1.427, 8.293, 18.242], [0.756, 9.137, 21.597], [9.134, 10.4, 14.908], [9.803, 9.958, 16.667], [8.727, 5.551, 18.476], [0.8, 3.895, 23.547], [10.445, 7.288, 19.424], [7.031, 10.059, 12.521], [3.366, 9.111, 17.994], [3.284, 9.141, 21.785], [2.564, 7.614, 20.014], [2.329, 0.529, 20.03], [3.502, 5.716, 19.479], [8.536, 2.145, 21.785], [0.8, 0.394, 23.547], [7.422, 7.394, 22.076], [4.464, 1.14, 16.956], [3.608, 7.392, 23.6], [10.008, 9.143, 23.184], [6.738, 5.672, 19.209], [8.535, 9.146, 21.798], [3.281, 5.642, 21.784], [7.676, 0.99, 14.151], [0.763, 2.143, 21.592], [2.101, 4.282, 19.942], [0.201, 9.837, 18.953], [0.755, 5.647, 21.595], [3.287, 2.141, 21.79], [6.05, 3.899, 23.548], [8.106, 2.09, 19.004], [3.609, 0.39, 23.604], [4.271, 8.936, 19.771], [2.221, 1.193, 11.86], [8.073, 0.323, 19.943], [2.174, 2.174, 18.083], [7.423, 0.395, 22.081], [0.117, 7.786, 16.741], [8.534, 5.645, 21.794], [6.048, 7.389, 23.543], [8.998, 8.845, 19.6], [7.42, 3.895, 22.075], [3.213, 10.237, 16.071], [4.756, 2.142, 23.18], [8.268, 7.631, 14.963], [6.01, 2.149, 21.597], [4.931, 4.449, 19.063], [0.799, 7.394, 23.557], [6.01, 9.138, 21.59], [2.171, 3.892, 22.075], [2.172, 0.391, 22.076], [1.343, 9.948, 16.728], [6.614, 4.89, 15.096], [4.077, 4.81, 14.226], [0.895, 3.074, 13.001], [4.022, 2.007, 19.182], [9.541, 1.218, 17.732], [6.789, 6.118, 17.138], [1.974, 3.561, 13.664], [2.415, 4.944, 15.932], [4.096, 8.781, 15.127], [0.621, 4.988, 17.534], [7.644, 7.743, 13.032], [1.814, 5.393, 17.057], [1.286, 7.316, 11.863], [5.834, 1.282, 16.714], [3.715, 5.08, 15.502], [9.202, 5.132, 15.4], [6.038, 5.508, 16.156], [4.681, 5.5, 16.369], [2.459, 6.362, 17.838], [4.42, 8.154, 13.96]]}, "structure_after_r2SCAN": {"cell_angstrom": [10.5, 10.5, 29.0], "elements": "Si O O O O O O Si O Si O O Si O Si Si O O O O O O O Si O Si Si Si O Si O O Si O Si O O O Si Si O O O O O O Si Si O O O O O O Si Si O O O O O Si Si O O O O Si O Si O Si Hf O O Hf O O Hf Hf Hf O O Hf O O Hf O O O O O O Hf Hf O O Hf O O O O O O O O Hf O O Hf O O Hf Hf O O Hf O O O O O O Hf O Hf O O O Hf O O O Hf Hf Hf Hf O O O O O Hf Hf O O O B Ce O O O O O O Ce B O B B O B O O B", "tags": "111010101010111010011001010101100011111010010110000111001101001101000001211112221112221121212212111211121112221221221211222121111212212121212222111111111111111111111", "positions_angstrom": [[7.754, 3.294, 11.652], [3.485, 7.666, 12.912], [8.397, 2.524, 14.771], [4.388, 4.452, 6.276], [3.044, 5.308, 11.672], [7.135, 4.186, 6.209], [0.916, 9.641, 12.619], [8.097, 5.47, 6.584], [7.4, 1.925, 12.348], [2.338, 1.19, 6.02], [6.514, 0.954, 9.998], [5.652, 2.505, 7.653], [5.002, 7.689, 9.829], [7.839, 5.985, 10.409], [8.192, 4.071, 14.454], [0.326, 8.301, 8.645], [9.429, 8.214, 11.819], [5.387, 7.601, 8.254], [7.51, 8.94, 7.187], [5.845, 8.906, 10.463], [2.563, 0.436, 14.282], [2.685, 3.723, 7.988], [7.8, 0.941, 7.778], [10.422, 3.67, 10.437], [9.202, 10.196, 5.632], [6.136, 10.353, 11.172], [0.176, 9.542, 5.963], [1.541, 0.55, 13.057], [9.549, 5.746, 5.884], [3.702, 1.588, 11.26], [10.371, 5.213, 9.92], [5.148, 8.707, 5.992], [6.307, 1.23, 8.425], [0.181, 9.492, 7.577], [2.873, 6.92, 11.628], [4.14, 2.962, 11.975], [9.361, 7.699, 9.219], [6.451, 3.856, 10.859], [6.43, 5.199, 9.999], [5.132, 10.328, 6.248], [7.546, 3.525, 19.647], [1.743, 5.409, 6.048], [5.978, 4.854, 8.49], [0.396, 1.721, 13.276], [0.517, 6.892, 7.855], [3.507, 1.86, 9.664], [3.333, 4.127, 12.734], [0.481, 6.482, 6.281], [0.49, 7.967, 5.495], [2.345, 2.781, 5.563], [3.814, 0.568, 5.703], [5.434, 6.313, 10.578], [3.426, 7.654, 10.247], [0.391, 3.747, 11.968], [2.765, 4.144, 6.418], [6.256, 7.944, 6.923], [8.901, 3.114, 10.495], [8.169, 4.386, 12.828], [8.501, 5.274, 8.16], [4.718, 0.423, 11.697], [6.557, 0.323, 5.585], [7.849, 10.387, 6.516], [9.121, 6.11, 9.406], [0.92, 8.943, 9.996], [1.267, 0.123, 5.391], [0.917, 2.722, 9.57], [5.297, 0.058, 7.874], [2.272, 2.344, 8.734], [1.971, 1.234, 7.604], [5.749, 4.013, 7.099], [7.004, 6.656, 6.304], [0.476, 8.525, 11.549], [10.172, 1.841, 22.862], [6.739, 1.704, 17.493], [6.537, 0.526, 15.365], [10.615, 4.84, 19.123], [5.736, 7.467, 13.546], [3.774, 3.59, 23.288], [2.332, 7.089, 21.766], [4.923, 5.338, 22.854], [9.068, 6.439, 16.439], [7.763, 7.109, 19.72], [5.211, 6.822, 19.154], [10.17, 5.341, 22.87], [6.172, 5.339, 21.269], [6.214, 0.088, 23.236], [0.924, 1.16, 18.758], [10.156, 2.803, 19.131], [9.023, 7.092, 23.297], [5.19, -0.018, 19.306], [9.026, 0.097, 23.296], [8.591, 8.51, 17.422], [9.024, 3.589, 23.292], [4.921, 8.836, 22.86], [1.577, 8.045, 17.952], [0.922, 8.834, 21.285], [9.313, 10.153, 14.616], [9.944, 9.667, 16.368], [8.857, 5.229, 18.223], [0.965, 3.592, 23.234], [10.579, 6.995, 19.09], [7.103, 9.924, 12.418], [3.515, 8.861, 17.718], [3.45, 8.837, 21.472], [2.711, 7.324, 19.708], [2.503, 0.235, 19.713], [3.643, 5.441, 19.149], [8.701, 1.842, 21.472], [0.966, 0.091, 23.235], [7.587, 7.091, 21.763], [4.67, 0.942, 16.702], [3.774, 7.089, 23.287], [10.173, 8.84, 22.872], [6.888, 5.373, 18.962], [8.7, 8.843, 21.485], [3.446, 5.339, 21.471], [7.869, 0.808, 13.95], [0.929, 1.84, 21.279], [2.27, 3.989, 19.614], [0.34, 9.552, 18.697], [0.92, 5.344, 21.283], [3.453, 1.838, 21.478], [6.215, 3.596, 23.235], [8.314, 1.807, 18.742], [3.775, 0.087, 23.291], [4.43, 8.655, 19.474], [2.25, 1.108, 11.714], [8.228, 0.028, 19.647], [2.403, 1.857, 17.748], [7.588, 0.092, 21.768], [0.27, 7.581, 16.435], [8.699, 5.342, 21.482], [6.214, 7.085, 23.231], [9.149, 8.572, 19.322], [7.585, 3.592, 21.763], [3.347, 10.09, 15.883], [4.921, 1.839, 22.867], [8.341, 7.408, 14.815], [6.175, 1.845, 21.284], [5.071, 4.141, 18.794], [0.964, 7.091, 23.244], [6.175, 8.835, 21.278], [2.336, 3.589, 21.762], [2.338, 0.088, 21.764], [1.476, 9.764, 16.505], [6.699, 4.553, 14.956], [4.19, 4.746, 13.953], [0.924, 2.95, 12.919], [4.246, 1.754, 18.905], [9.699, 0.926, 17.448], [6.899, 5.888, 16.919], [2.09, 3.378, 13.457], [2.526, 4.73, 15.634], [4.199, 8.64, 14.93], [0.723, 4.749, 17.224], [7.72, 7.584, 12.889], [1.912, 5.165, 16.754], [1.288, 7.149, 11.749], [6.04, 1.059, 16.496], [3.829, 4.914, 15.244], [9.307, 4.953, 15.189], [6.142, 5.254, 15.966], [4.776, 5.276, 16.158], [2.565, 6.115, 17.54], [4.488, 7.93, 13.804]]}, "run_times": ["melt and quench of 2 cells with the learned potential PET-MAD, 64 runs (165 atoms): 2,127 to 4,550 s each on 4 vCPUs (AMD EPYC, Intel Xeon).", "r²SCAN relaxation, 126 runs (165 atoms): 375 to 9,217 s each on 16 vCPUs (AMD EPYC, Intel Xeon).", "HSE06 single point, 3 runs (165 atoms): 893 to 955 s each on 16 vCPUs (Intel Xeon).", "r²SCAN relaxation, with no result as it passed its time limit: 21,604 s on 16 vCPUs (Intel Xeon)."]}